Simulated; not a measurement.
{"formula": "C22H14O", "space_group": "P-1", "property": "refractive index and optical absorption", "method": {"name": "r²SCAN+rVV10 by independent particles, moved to HSE06's gap, without excitons, local fields, phonons or spin–orbit coupling", "program": "dft", "known_error": "In our tests on three crystals of molecules or rare-gas atoms the refractive index was 6 to 9% too high, partly because their relaxed cells are denser than the measured ones."}, "notes": ["Local fields, which are strong in a molecule or a molecular ion, would lower the index most along its bonds, and can halve the birefringence, though they hardly changed a carbonate's.", "The onsets rest on HSE06's gap, which is too narrow in such crystals, and leave out excitons, which lower a real edge and so take back much of that error, or reverse it. In our two tests, that gap lay 0.3 and 0.4 eV above the measured edge of absorption.", "Coordinates of k are in the reciprocal axes of the conventional cell.", "The remaining notes are on the crystal's structure and ground state.", "In a crystal of molecules, the gap in r²SCAN+rVV10 was typically 35 to 45% narrower than by G₀W₀ in our tests."], "values": {"refractive_index_at_long_wavelengths": 1.93, "electronic_permittivity": 3.71, "refractive_index_at_589_nm": 2.03, "refractive_index_at_589_nm_by_polarisation": {"at 27° from c": 1.65, "at 57° from a": 2.09, "at 35° from b": 2.3}, "birefringence_at_long_wavelengths": 0.512, "birefringence_at_589_nm": 0.647, "abbe_number": 10, "onset_of_direct_absorption_at_1_per_μm_eV": 3.29, "onset_above_band_gap_eV": 0.07, "onset_of_direct_absorption_at_10_per_μm_eV": 3.38, "direct_absorption_at_589_nm_per_μm": 0, "efficiency_of_an_ideal_solar_cell_0.5_μm_thick_by_direct_absorption_percent": 2.1}, "structure": {"cell": {"a": 8.908, "b": 10.048, "c": 10.231, "alpha": 102.53, "beta": 109.86, "gamma": 114.15}, "sites": [["C", "2i", 0.0099, 0.3991, 0.3423], ["C", "2i", -0.0001, 0.8711, 0.6156], ["C", "2i", 0.0147, 0.5331, 0.3172], ["C", "2i", 0.1484, 0.4679, 0.7314], ["C", "2i", 0.1379, 0.8848, 0.1569], ["C", "2i", 0.1702, 0.2608, 0.4167], ["C", "2i", 0.1608, 0.8664, 0.6633], ["C", "2i", 0.1743, 0.3926, 0.3968], ["C", "2i", 0.1628, 0.733, 0.6864], ["C", "2i", 0.1707, 0.9179, 0.0407], ["C", "2i", 0.284, 0.4911, 0.1277], ["C", "2i", 0.2812, 0.974, 0.3075], ["C", "2i", 0.3214, 0.5955, 0.7603], ["C", "2i", 0.3305, 0.7295, 0.7389], ["C", "2i", 0.345, 0.0414, 0.0758], ["C", "2i", 0.3481, 0.3899, 0.7969], ["C", "2i", 0.3596, 0.3977, 0.1586], ["C", "2i", 0.3917, 0.642, 0.1335], ["C", "2i", 0.4206, 0.2962, 0.8287], ["C", "2i", 0.4555, 0.0979, 0.3425], ["C", "2i", 0.4522, 0.5421, 0.8025], ["C", "2i", 0.4886, 0.1344, 0.227], ["H", "2i", 0.0031, 0.9763, 0.6027], ["H", "2i", 0.0018, 0.7905, 0.1311], ["H", "2i", 0.061, 0.8485, 0.9225], ["H", "2i", 0.1438, 0.6331, 0.3378], ["H", "2i", 0.1383, 0.4461, 0.0984], ["H", "2i", 0.2974, 0.2576, 0.4571], ["H", "2i", 0.2906, 0.9664, 0.6849], ["H", "2i", 0.2558, 0.9488, 0.3984], ["H", "2i", 0.3049, 0.4945, 0.4217], ["H", "2i", 0.2741, 0.2808, 0.1532], ["H", "2i", 0.3283, 0.7114, 0.1071], ["H", "2i", 0.3342, 0.1814, 0.826], ["H", "2i", 0.371, 0.0671, -0.0146], ["H", "2i", 0.4341, 0.8312, 0.5396], ["O", "2i", 0.1652, 0.3445, 0.7549]], "relaxed_in": "r²SCAN+rVV10", "starting_structure": "a measured one from the Crystallography Open Database"}, "ground_state": {"method": "r²SCAN+rVV10", "program": "dft", "energy_above_hull_meV_per_atom": 179, "magnetic_order": "none"}, "notes_on_the_results": {"notes": ["Every transition is moved up by 0.63 eV, which makes the least direct gap 3.29 eV, as in HSE06. The band gap in HSE06 is 3.22 eV, and without phonons nothing is absorbed between the two.", "The transition across r²SCAN+rVV10's least direct gap, at a point near k = (0.07, 0.45, −0.43), is weak: its Kane energy 2|p|²/m is 0.33 eV, as a mean over polarisations. The first transition at that point whose mean Kane energy is 1 eV or more lies 0.57 eV higher. But absorption is strong just above that gap, so the transition across the least direct gap doesn't describe the edge.", "Some polarisation reaches 1 per μm at 3.29 eV, and at 4.28 eV all of them do, a spread of 1.00 eV. The first polarisation lies at 42° from b and the last at 52° from b, 45° apart. In between, the strongest absorption falls back to 0.21 per μm, at 3.77 eV.", "Up to 10 eV, the mean ε₂, smoothed by 0.1 eV, has peaks of 2.6 at 3.5 eV, 5.0 at 4.3 eV, 5.1 at 5.9 eV and 1.3 at 7.9 eV.", "The remaining notes are on the crystal's structure and ground state.", "Its volume ends 6% smaller than in the measured structure from which it began. The calculation leaves out thermal and zero-point expansion."]}, "run_times": {"this_property": ["HSE06 single point with band energies (74 atoms, 12 k-points, bands at 7 k-points): 20 s on 32 vCPUs (AMD EPYC).", "r²SCAN+rVV10 single point with independent-particle optics (74 atoms, 36 k-points, 283 bands, k·p interpolation between the k-points): 91 s on 16 vCPUs (Intel Xeon).", "r²SCAN+rVV10 single point with independent-particle optics (74 atoms, 36 k-points, 1 k-point for the optics, 103 empty bands): 56 s on 16 vCPUs (Intel Xeon).", "Together these used 50 vCPU-minutes."]}}